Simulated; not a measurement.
{"formula": "CdS", "space_group": "R3m", "property": "effective masses", "method": {"name": "r²SCAN+rVV10 without spin–orbit coupling or phonons, as the bare bands' conductivity masses, averaged over each edge's carriers at 300 K", "program": "The DFT code and BoltzTraP2 26.3.1", "known_error": "In our tests against HSE06 with spin–orbit coupling, r²SCAN's mean masses were 8% off for the electrons of 12 semiconductors and 13% off for the holes of nine, which were mostly too light."}, "notes": ["A carrier's mass is the harmonic mean over directions.", "The distance to the next band is the least at one k-point, among the states within 0.1 eV of the edge.", "Spin–orbit coupling splits a degenerate valence top, and can make the holes' density-of-states mass lighter.", "The remaining notes are on the crystal's structure and ground state.", "The gap in r²SCAN+rVV10 is typically 20 to 30% too narrow, by our tests."], "values": {"electron_mass_mₑ": 0.16, "electron_masses_by_direction_mₑ": {"in the ab plane": 0.17, "along c": 0.16}, "electron_density_of_states_mass_mₑ": 0.16, "effective_density_of_conduction_states_at_300_K_per_cm3": 1.6e+18, "conduction_bottom_at": "Γ", "distance_to_the_next_conduction_band_eV": 1.59, "hole_mass_mₑ": 1.2, "hole_masses_by_direction_mₑ": {"in the ab plane": 1.1, "along c": 1.3}, "hole_density_of_states_mass_mₑ": 2.0, "effective_density_of_valence_states_at_300_K_per_cm3": 6.9e+19, "valence_top_at": "Γ", "distance_to_the_next_valence_band_eV": 0.0}, "measured": ["Measured on CdS (wurtzite, P63mc): electron mass 0.205 m_e (single crystal, exciton magneto-absorption).", "Measured on CdS (wurtzite, P63mc): electron mass 0.205 m_e (in the basal plane).", "Measured on CdS (P63mc): electron mass 0.2 m_e (single crystal, along c).", "Measured on CdS (wurtzite, P63mc): electron mass 0.208 m_e.", "Measured on CdS (P63mc): electron mass 0.21 m_e (single crystal, in the basal plane).", "Measured on CdS (P63mc): electron mass 0.21 m_e (along c).", "Measured on CdS (P63mc): electron mass 0.2 m_e (0 K).", "Measured on CdS (wurtzite, zincblende): hole mass 0.8 m_e (300 K).", "Measured on CdS (phase not stated): hole mass 0.7 m_e (in the basal plane, 4.2 K).", "Measured on CdS (wurtzite, P63mc): hole mass 0.81 m_e (along c, B valence band).", "Measured on CdS (wurtzite, P63mc): hole mass 0.8 m_e.", "Measured on CdS (P63mc): hole mass 0.7 m_e (in the basal plane).", "Measured on CdS (P63mc): hole mass 0.8 m_e (300 K)."], "structure": {"cell": {"a": 4.141, "c": 30.343}, "sites": [["Cd", "3a", 0, 0, 0], ["Cd", "3a", 0, 0, 0.2221], ["Cd", "3a", 0, 0, 0.4444], ["S", "3a", 0, 0, 0.0836], ["S", "3a", 0, 0, 0.3057], ["S", "3a", 0, 0, 0.528]], "relaxed_in": "r²SCAN+rVV10", "starting_structure": "a calculated one from the Alexandria database"}, "ground_state": {"method": "r²SCAN+rVV10", "program": "dft", "energy_above_hull_meV_per_atom": 0, "magnetic_order": "none"}, "notes_on_the_results": {"notes": ["Two bands meet at the valence top."]}, "run_times": {"this_property": ["r²SCAN+rVV10 single point with band energies, 5 runs (6 atoms, 100 k-points): from 6 s (bands at 1 k-point) to 20 s (bands at 142 k-points) on 4 vCPUs (AMD EPYC), summing to 61 s.", "r²SCAN+rVV10 single point with band energies, 2 runs (6 atoms, 100 k-points, bands at 320 k-points): 9 to 10 s each on 16 vCPUs.", "BoltzTraP2, band interpolation and Boltzmann transport (6 atoms, 6 bands, 331 irreducible k-points): 17 s on 4 vCPUs (Intel Xeon).", "Together these used 10 vCPU-minutes."]}}